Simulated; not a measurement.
{"reaction": "Nb(NtBu)Br3 → Nb(NtBu)Br2 + Br", "what": "Loss of Br from tribromo(tert-butylimido)niobium as a radical, in the gas", "ligands": {"NtBu": "tert-butylimido"}, "about": "Each species is calculated as one uncharged molecule in vacuum, in its lowest form found, whatever its form in a real solid, liquid or vapour. Molecules are chosen to fill series, and some have never been made.", "series": ["Loss of Br from M(NtBu)Br3 as a radical, in the gas", "Loss of X from Nb(NtBu)X3 as a radical, in the gas"], "method": {"program": "The DFT code, in Gaussian basis sets, with all electrons and scalar relativity (X2C).", "structures": "Shapes, conformers and spins were searched with the learned potential OrbMol-v2. The lowest few of each spin were then relaxed in PBE0-D3(BJ), which also gave the harmonic vibrations. That used x2c-TZVPPall on C and H, and the energies' basis on other atoms.", "energies": "Single points on those structures, each with a search for lower electronic states, in x2c-TZVPPall (quadruple zeta from K on) with added diffuse functions, and with no counterpoise correction. Open shells are unrestricted, and so is a singlet where that lowers it. Each species has the spin that is lowest in ωB97M-V, which is the main method. ωB97M(2) is a double hybrid. Its second-order term can fail badly for a partly filled d shell, above all in the first row.", "CCSD(T)": "On restricted Hartree–Fock orbitals, in x2c-TZVPPall, plus MP2's change on going to x2c-QZVPPall with added diffuse functions. Hf to Hg instead have cc-pwCVTZ-PP and cc-pwCVQZ-PP, with core potentials. The valence is correlated, with any shells just under it, and the rest is frozen. It isn't extrapolated to a complete basis.", "thermal_terms": "An ideal gas at 1 bar, of rigid rotors with PBE0-D3(BJ)'s unscaled harmonic vibrations. The entropy of modes under about 100 cm⁻¹ is damped by Grimme's formula. Only one conformer counts, so entropies and free energies of floppy molecules are rough. All the methods share these terms, and the spin–orbit shift.", "charges_and_bond_orders": "Intrinsic charges and spin populations come from the DFT code's own form of intrinsic atomic orbitals, and bond orders are Wiberg–Mayer indices in similar orbitals.", "spin_orbit_coupling": "Its shift is that of self-consistent two-component PBE0, in a triple-zeta basis with spin–orbit core potentials on heavy atoms. A light degenerate radical has its first-order lowering instead, and a free F, Cl or Br atom has its hydride's shift plus that lowering (an atom's from the DFT code's built-in PBE atom)."}, "check_against_measurements": "This reaction counts as unchecked, as the check had too few cases like it. On 30 measured transition metals' bond enthalpies (nearly all to F, Cl or methyl, and none of them to Zr or Hf), ωB97M-V is off by a mean of 18 kJ/mol (4.8%), and passes the marks that were set beforehand.", "check_of_the_search": "Of 139 random reactions that were searched again, with 2.5 times the effort and other random starts, 0 of 263 species and 2 of 32 saddles came out over 4 kJ/mol lower. The largest fall in a barrier was 41 kJ/mol (13%). The reaction enthalpies moved by a mean of 0.1 kJ/mol (0.04%). That leaves out 1 whose repeat hadn't ended.", "products_less_reactants": {"enthalpy_at_298_K_kJ_per_mol": {"ωB97M-V": 362.8, "PBE0-D3(BJ)": 379.6, "r²SCAN-D4": 389.1, "ωB97M(2)": 384.3, "CCSD(T)": 378.9}, "agreement": "The 5 values agree on its sign. They span 26 kJ/mol, or 7% of ωB97M-V's.", "its_parts_kJ_per_mol": {"ωB97M-V electronic energy": 380.6, "spin–orbit shift": -15.6, "PBE0-D3(BJ) zero-point energy": -3.8, "heating to 298 K": 1.5}, "PBE0-D3(BJ)_entropy_at_298_K_J_per_mol_K": 165, "ωB97M-V_Gibbs_energy_at_1_bar_kJ_per_mol": {"298 K": 314, "500 K": 279, "700 K": 245}, "D3(BJ)_dispersion's_part_of_PBE0's_value_kJ_per_mol": 13.0}, "the_broken_bond_in_PBE0-D3(BJ)": {"ligand": "Br", "distances_Å": {"Nb–Br": 2.441}, "bond_order": 0.95, "relaxed_force_constant_N_per_m": 209, "ligand's_intrinsic_charge_e": -0.33, "ligand's_Bader_charge_e": -0.53, "electronic_energy_to_part_the_unrelaxed_fragments_kJ_per_mol": 415, "their_relaxation_afterwards_kJ_per_mol": {"the rest": -18, "the ligand": 0}}, "ceilings_on_the_rate": {"method": "A rough ceiling, as no path was searched: the equilibrium constant, times the rate at which the two products would rejoin if every collision of hard spheres 5 Å across did so, and at most kT/h. A barrier to rejoining, a change of spin or the need to line up makes the real rate lower, perhaps by powers of ten. It's the forward rate alone, in the high-pressure limit, so a small molecule at a reactor's pressure can be far slower, and a surface far faster. The rates aren't checked against measurements, and an error of 10 kJ/mol changes one 8-fold at 300 °C. The methods share their entropies, whose error can be tenfold too, and isn't in the spread.", "200 °C": {"log10_of_the_rate_per_s": {"ωB97M-V": -21.6, "PBE0-D3(BJ)": -23.5, "r²SCAN-D4": -24.5, "ωB97M(2)": -24.0, "CCSD(T)": -23.4}, "spread_across_methods_in_powers_of_ten": 2.9, "in_ωB97M-V": {"set_by": "the products' parting", "ΔH_kJ_per_mol": 362, "log10_of_the_prefactor_of_exp(−ΔH/RT)_per_s": 18.4}}, "300 °C": {"log10_of_the_rate_per_s": {"ωB97M-V": -14.7, "PBE0-D3(BJ)": -16.2, "r²SCAN-D4": -17.0, "ωB97M(2)": -16.6, "CCSD(T)": -16.1}, "spread_across_methods_in_powers_of_ten": 2.4, "in_ωB97M-V": {"set_by": "the products' parting", "ΔH_kJ_per_mol": 362, "log10_of_the_prefactor_of_exp(−ΔH/RT)_per_s": 18.3}}, "400 °C": {"log10_of_the_rate_per_s": {"ωB97M-V": -9.7, "PBE0-D3(BJ)": -11.0, "r²SCAN-D4": -11.8, "ωB97M(2)": -11.4, "CCSD(T)": -11.0}, "spread_across_methods_in_powers_of_ten": 2.0, "in_ωB97M-V": {"set_by": "the products' parting", "ΔH_kJ_per_mol": 362, "log10_of_the_prefactor_of_exp(−ΔH/RT)_per_s": 18.3}}}, "species": [{"species": "Nb(NtBu)Br3", "name": "tribromo(tert-butylimido)niobium", "formula": "C4H9Br3NNb", "spin": "singlet", "starts_relaxed": {"by the learned potential": 24, "by DFT, until clearly higher": 2}, "in_PBE0-D3(BJ)": {"bonds_to_the_centre": [{"ligand": "NtBu", "count": 1, "distances_Å": {"Nb–N": 1.713}, "bond_order": 2.22, "relaxed_force_constant_N_per_m": 780, "ligand's_intrinsic_charge_e": -0.14}, {"ligand": "Br", "count": 3, "distances_Å": {"Nb–Br": 2.44}, "bond_order": 0.96, "relaxed_force_constant_N_per_m": 210, "ligand's_intrinsic_charge_e": -0.33}], "angles_degrees": {"Br–Nb–Br": [113], "Br–Nb–N": [105]}, "centre's_charge_e": {"intrinsic": 1.12, "Bader": 2.17}, "dipole_moment_D": 2.95, "highest_filled_level_eV": -7.91, "orbital_gap_eV": 5.27, "zero_point_energy_kJ_per_mol": 339.7, "entropy_at_298_K_J_per_mol_K": 498, "strongest_harmonic_infrared_bands_[cm⁻¹,km/mol]": [[321, 93], [522, 45], [1308, 272], [3055, 46], [3140, 49]], "atoms_Å": "Nb 0.000 0.000 0.000; C 0.771 3.819 -0.244; C -0.449 3.035 -0.718; C -1.710 3.510 -0.002; C -0.610 3.145 -2.231; N -0.244 1.649 -0.390; H 0.643 4.878 -0.476; H 0.903 3.712 0.833; H 1.674 3.461 -0.739; H -2.575 2.925 -0.318; H -1.896 4.560 -0.234; H -1.601 3.406 1.078; H 0.280 2.775 -2.740; H -1.468 2.564 -2.569; H -0.764 4.189 -2.512; Br 0.088 -1.165 -2.142; Br -1.927 -0.635 1.357; Br 2.111 -0.067 1.222"}}, {"species": "Nb(NtBu)Br2", "name": "dibromo(tert-butylimido)niobium", "formula": "C4H9Br2NNb", "spin": "doublet", "⟨S²⟩_in_ωB97M-V": 0.756, "starts_relaxed": {"by the learned potential": 32, "by DFT, until clearly higher": 2}, "in_PBE0-D3(BJ)": {"bonds_to_the_centre": [{"ligand": "NtBu", "count": 1, "distances_Å": {"Nb–N": 1.722}, "bond_order": 2.23, "relaxed_force_constant_N_per_m": 744, "ligand's_intrinsic_charge_e": -0.2}, {"ligand": "Br", "count": 2, "distances_Å": {"Nb–Br": 2.459}, "bond_order": 0.89, "relaxed_force_constant_N_per_m": 193, "ligand's_intrinsic_charge_e": -0.4}], "angles_degrees": {"Br–Nb–Br": [135], "Br–Nb–N": [112]}, "centre's_charge_e": {"intrinsic": 1.0, "Bader": 1.84}, "centre's_intrinsic_spin_population": 1.14, "dipole_moment_D": 2.52, "highest_filled_level_eV": -6.43, "orbital_gap_eV": 3.54, "zero_point_energy_kJ_per_mol": 335.9, "entropy_at_298_K_J_per_mol_K": 487, "strongest_harmonic_infrared_bands_[cm⁻¹,km/mol]": [[324, 52], [1301, 286], [3053, 55], [3137, 54], [3141, 52]], "atoms_Å": "Nb 0.000 0.000 0.000; C 0.547 3.806 -0.566; C -0.726 2.984 -0.749; C -1.823 3.476 0.191; C -1.193 3.040 -2.201; N -0.421 1.616 -0.422; H 0.353 4.853 -0.808; H 0.896 3.747 0.466; H 1.337 3.437 -1.221; H -2.726 2.876 0.072; H -2.067 4.518 -0.028; H -1.497 3.405 1.229; H -0.416 2.665 -2.868; H -2.090 2.434 -2.339; H -1.426 4.070 -2.479; Br -0.722 -0.565 2.282; Br 1.521 -1.012 -1.648"}}, {"species": "Br", "name": "bromine atom", "formula": "Br", "smiles": "[Br]", "spin": "doublet", "⟨S²⟩_in_ωB97M-V": 0.752}], "run_times": ["search over shapes, conformers and spins, with the learned potential OrbMol-v2, 2 runs (17 to 18 atoms): 65 to 91 s each on 4 vCPUs (AMD EPYC).", "PBE0-D3(BJ) relaxations and vibrations, in the DFT code, 2 runs (17 to 18 atoms): 1,406 to 1,962 s each on 8 vCPUs (AMD EPYC).", "single points in four functionals, with PBE0's charges and bond orders, in the DFT code, 2 runs (17 to 18 atoms): 290 to 325 s each on 8 vCPUs (AMD EPYC).", "PBE0-D3(BJ) relaxations and vibrations, in the DFT code (1 atoms): 7 s on 4 vCPUs (Intel Xeon).", "single points in four functionals, with PBE0's charges and bond orders, in the DFT code (1 atoms): 12 s on 4 vCPUs (Intel Xeon).", "PBE0 single points without and with spin–orbit coupling, in the DFT code, 2 runs (17 to 18 atoms): 46 to 183 s each on 8 vCPUs (AMD EPYC).", "CCSD(T) in a triple-zeta basis, and MP2 in a quadruple-zeta one, in the DFT code, 2 runs (17 to 18 atoms): 39 to 79 s each on one H200.", "PBE0 single points without and with spin–orbit coupling, in the DFT code (2 atoms): 3 s on 4 vCPUs (AMD EPYC).", "CCSD(T) in a triple-zeta basis, and MP2 in a quadruple-zeta one, in the DFT code (1 atoms): 4 s on 4 vCPUs (AMD EPYC).", "PBE0-D3(BJ) single points of the two unrelaxed fragments, in the DFT code (17 atoms): 43 s on 8 vCPUs (AMD EPYC)."]}